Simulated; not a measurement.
{"formula": "Ca2MnGaO5", "space_group": "Ima2", "property": "vacancy", "of": {"defect": "Ca vacancy", "charge": 0}, "method": {"name": "r²SCAN+U (U = 1.7 eV on Mn) supercell, relaxed in a fixed cell", "program": "dft", "known_error": ""}, "notes": ["It is in a ferromagnetic supercell of 90 atoms that repeats every 11.3 Å.", "No start put an electron or a hole on a chosen atom, so a lower state in which one is trapped may have been missed.", "In the compound the chemical potential of Ca is at most its element's, and wherever it is lower, the vacancy costs less by as much.", "The remaining notes are on the crystal's structure and ground state.", "r²SCAN+U can choose the wrong magnetic order, or give one to a crystal that really has none."], "caution": "The crystal's structure or ground state is in some doubt; see the notes after the results.", "structure": {"cell": {"a": 14.937, "b": 5.555, "c": 5.318}, "sites": [["Ca", "8c", 0.1091, 0.0272, 0], ["Mn", "4a", 0, 0, 0.4882], ["Ga", "4b", 0.25, 0.5678, 0.031], ["O", "4b", 0.25, 0.6228, 0.3836], ["O", "8c", 0.0134, 0.7459, 0.2398], ["O", "8c", 0.1438, 0.0719, 0.4512]], "relaxed_in": "r²SCAN+U (U = 1.7 eV on Mn)", "starting_structure": "a calculated one from the Materials Project"}, "values": {"formation_energy_with_its_atom_put_in_its_element_eV": 6.69, "the_same_with_no_atom_moved_eV": 8.5, "element_as": "fcc Ca (space group Fm-3m)", "change_of_net_moment_muB": -2.0}, "ground_state": {"method": "r²SCAN+U", "program": "dft", "energy_above_hull_meV_per_atom": 0, "magnetic_order": "ferromagnetic", "kind_of_order_is_decided_in_this_method": false}, "notes_on_the_results": {"notes": ["Relaxing moves the nearest atoms: 7 O by 0.06 to 0.37 Å outwards. The only distance that shortens by 0.4 Å or more, to under 3.6 Å, is Ca–O, from 2.97 to 2.51 Å.", "A learned potential (PET-OMat) gave DFT its first guess, and found no other low minimum by pushing the atoms around this vacancy. From the undistorted crystal, DFT reached the same energy.", "The remaining notes are on the crystal's structure and ground state.", "The gap depends on the magnetic order: on the k-points of the final runs in r²SCAN+U, an order with opposed spins at +12.6 meV per Mn has a gap of about 1.3 eV, where the given order has none.", "The crystal comes out as a metal with its U, which suits insulators: a U favours moments, and an order of charges or orbitals that would open a gap can be missed."]}, "run_times": {"this_property": ["The learned potential PET-OMat, relaxations of a supercell with a vacancy (89 atoms, 1 defect position): 52 s on 16 vCPUs (Intel Xeon).", "r²SCAN+U relaxation in a fixed cell, 3 runs (16 k-points, spin-polarised): from 3.6 min (90 atoms, 6 steps) to 5.6 min (89 atoms, 11 steps) on 16 vCPUs (AMD EPYC), summing to 15 min.", "r²SCAN+U single point, 2 runs (spin-polarised): 73 s (18 atoms, 625 k-points) and 1.9 min (89 atoms, 16 k-points) on 16 vCPUs (AMD EPYC).", "r²SCAN+U single point (18 atoms, 80 k-points, spin-polarised): 48 s on 4 vCPUs (AMD EPYC).", "r²SCAN+U single point (89 atoms, 5×5×5 k-mesh, spin-polarised): 15 min on 32 vCPUs (Intel Xeon).", "Together these used 13 vCPU-hours.", "Its runs, timed or not, include those on the perfect crystal, but not any shared ones behind its element's energy."]}}